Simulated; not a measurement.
{"formula": "Y4N2S3", "space_group": "C2/m", "property": "infrared spectrum", "method": {"name": "r²SCAN, from the harmonic vibrations at Γ and the Born charges", "program": "dft", "known_error": "In our tests of r²SCAN on 200 measured infrared and Raman lines of 41 crystals, half of the frequencies were within 1.6% and nine in ten within 7%, soft ones worst, but no intensity was compared with a measurement."}, "notes": ["By symmetry, the optical modes are 8Ag + 4Bg, seen in Raman spectra alone; and 4Au + 8Bu, seen in infrared spectra alone.", "Only a few kinds of bond are examined in naming a mode's motion, so it may also stretch others.", "The lines are at their harmonic, transverse frequencies. Stability away from Γ wasn't calculated. Intensities are areas, averaged over directions and for a mole of the formula as it's written. A relative one has the largest as 100, and is null where symmetry forbids the line. Brackets give the direction of the field that is absorbed. Only the main shares of the kinetic energy are given.", "The remaining notes are on the crystal's structure and ground state.", "The gap in r²SCAN is typically 20 to 30% too narrow, by our tests."], "caution": "The crystal's structure or ground state is in some doubt; see the notes after the results.", "structure": {"cell": {"a": 12.925, "b": 3.832, "c": 9.854, "beta": 128.43}, "sites": [["Y", "4i", 0.2401, 0, 0.3518], ["Y", "4i", 0.437, 0, 0.1461], ["N", "4i", 0.3566, 0, 0.6388], ["S", "2a", 0, 0, 0], ["S", "4i", 0.1734, 0, 0.7833]], "relaxed_in": "r²SCAN", "starting_structure": "a calculated one from the Materials Project"}, "values": {"infrared_active_lines": 12, "strongest_line_cm-1": 584, "its_intensity_km_per_mol": 3047, "total_intensity_km_per_mol": 9012, "highest_polar_longitudinal_frequency_cm-1": 703, "lines": [{"frequency_cm-1": 104, "symmetry": "Ag", "relative_intensity": null, "raman_active": true, "kinetic_energy": "Y 81%"}, {"frequency_cm-1": 111, "symmetry": "Bg", "relative_intensity": null, "raman_active": true, "kinetic_energy": "Y 84%, S 15%"}, {"frequency_cm-1": 116, "symmetry": "Au (∥ b)", "relative_intensity": 1, "raman_active": false, "kinetic_energy": "Y 90%"}, {"frequency_cm-1": 127, "symmetry": "Bu (⊥ b)", "relative_intensity": 7, "raman_active": false, "kinetic_energy": "S 64%, Y 34%"}, {"frequency_cm-1": 149, "symmetry": "Ag", "relative_intensity": null, "raman_active": true, "kinetic_energy": "Y 87%"}, {"frequency_cm-1": 158, "symmetry": "Bu (⊥ b)", "relative_intensity": 5, "raman_active": false, "kinetic_energy": "Y 62%, S 36%"}, {"frequency_cm-1": 160, "symmetry": "Bg", "relative_intensity": null, "raman_active": true, "kinetic_energy": "Y 100%"}, {"frequency_cm-1": 173, "symmetry": "Ag", "relative_intensity": null, "raman_active": true, "kinetic_energy": "S 80%, Y 19%"}, {"frequency_cm-1": 211, "symmetry": "Ag", "relative_intensity": null, "raman_active": true, "kinetic_energy": "Y 84%"}, {"frequency_cm-1": 222, "symmetry": "Bu (⊥ b)", "relative_intensity": 4, "raman_active": false, "kinetic_energy": "Y 77%, S 23%"}, {"frequency_cm-1": 234, "symmetry": "Au (∥ b)", "relative_intensity": 37, "raman_active": false, "kinetic_energy": "S 73%, Y 27%"}, {"frequency_cm-1": 236, "symmetry": "Bu (⊥ b)", "relative_intensity": 4, "raman_active": false, "kinetic_energy": "S 62%, Y 38%"}, {"frequency_cm-1": 241, "symmetry": "Bg", "relative_intensity": null, "raman_active": true, "kinetic_energy": "S 85%, Y 15%"}, {"frequency_cm-1": 243, "symmetry": "Au (∥ b)", "relative_intensity": 3, "raman_active": false, "kinetic_energy": "S 97%"}, {"frequency_cm-1": 263, "symmetry": "Bu (⊥ b)", "relative_intensity": 41, "raman_active": false, "kinetic_energy": "S 75%, Y 23%"}, {"frequency_cm-1": 265, "symmetry": "Ag", "relative_intensity": null, "raman_active": true, "kinetic_energy": "Y 97%"}, {"frequency_cm-1": 283, "symmetry": "Ag", "relative_intensity": null, "raman_active": true, "kinetic_energy": "S 74%, Y 25%"}, {"frequency_cm-1": 291, "symmetry": "Bu (⊥ b)", "relative_intensity": 10, "raman_active": false, "kinetic_energy": "S 93%"}, {"frequency_cm-1": 355, "symmetry": "Au (∥ b)", "relative_intensity": 57, "raman_active": false, "kinetic_energy": "N 91%", "motion": "stretches Y–N"}, {"frequency_cm-1": 398, "symmetry": "Ag", "relative_intensity": null, "raman_active": true, "kinetic_energy": "N 95%", "motion": "stretches Y–N"}, {"frequency_cm-1": 411, "symmetry": "Bg", "relative_intensity": null, "raman_active": true, "kinetic_energy": "N 99%", "motion": "stretches Y–N"}, {"frequency_cm-1": 485, "symmetry": "Bu (⊥ b)", "relative_intensity": 27, "raman_active": false, "kinetic_energy": "N 88%", "motion": "stretches Y–N"}, {"frequency_cm-1": 584, "symmetry": "Bu (⊥ b)", "relative_intensity": 100, "raman_active": false, "kinetic_energy": "N 92%", "motion": "stretches Y–N"}, {"frequency_cm-1": 662, "symmetry": "Ag", "relative_intensity": null, "raman_active": true, "kinetic_energy": "N 96%", "motion": "stretches Y–N"}]}, "ground_state": {"method": "r²SCAN", "program": "dft", "energy_above_hull_meV_per_atom": 0, "magnetic_order": "none"}, "notes_on_the_results": {"notes": ["The Born charges, as means over directions and each element's atoms, are 3.60 for Y, −3.54 for N and −2.44 for S. A line's dipole needn't follow from the mean Born charges, since their principal values run from 2.57 to 4.49 for Y, from −4.61 to −2.54 for N and from −2.91 to −1.62 for S.", "The remaining notes are on the crystal's structure and ground state.", "Learned potentials relaxed some other structures of this formula and put them higher, and DFT didn't calculate them, so one may still be lower."]}, "run_times": {"this_property": ["r²SCAN DFPT Γ-point phonons, permittivity and Born charges with their ground state (9 atoms, 108 k-points, further k-points of its own for the field's response): 51 s on 16 vCPUs (Intel Xeon)."]}}